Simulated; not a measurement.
{"formula": "SnO2Se2Cl8", "space_group": "C2/c", "property": "lattice thermal conductivity", "of": {"temperature_K": 300}, "method": {"name": "the phonons' Boltzmann equation with three-phonon, four-phonon and isotope scattering, and wave-like tunnelling between branches, on forces from r²SCAN+rVV10", "program": "The DFT code, phono3py 4.13 and FourPhonon 1.3, with our own scripts for the force constants", "known_error": "Our test against measurement left out runs that failed such a check."}, "notes": ["The crystal is taken as perfectly ordered, and any mixing of its elements on one kind of site, as in a solid solution, would usually lower the conductivity, and greatly if their masses differ widely.", "An element's sites are numbered in the order in which the structure lists them.", "Wavevectors q are in the reciprocal axes of the conventional cell.", "The values leave out spin–orbit coupling.", "The remaining notes are on the crystal's structure and ground state.", "In a crystal of molecules, the gap in r²SCAN+rVV10 was typically 35 to 45% narrower than by G₀W₀ in our tests."], "caution": "Some of these results are doubtful; see the notes after them.", "values": {"conductivity_W_per_m_K": null}, "structure": {"cell": {"a": 9.008, "b": 9.114, "c": 16.204, "beta": 94.36}, "sites": [["Sn", "4e", 0, 0.1966, 0.25], ["O", "8f", 0.0001, 0.0169, 0.3371], ["Se", "8f", 0.1597, 0.0666, 0.8684], ["Cl", "8f", 0.0102, 0.366, 0.3617], ["Cl", "8f", 0.0661, 0.2488, 0.9329], ["Cl", "8f", 0.2378, 0.0606, 0.4772], ["Cl", "8f", 0.2681, 0.1631, 0.2578]], "relaxed_in": "r²SCAN+rVV10", "starting_structure": "a calculated one from the Materials Project"}, "ground_state": {"method": "r²SCAN+rVV10", "program": "dft", "energy_above_hull_meV_per_atom": 0, "magnetic_order": "none"}, "notes_on_the_results": {"notes": ["The conductivity isn't settled, since much of the heat would pass by tunnelling between modes, which this method overestimates in a crystal of weakly bound layers, chains or molecules.", "The solution itself came to 0.32 W/(m K), as a mean over directions. That and the figures below may be far off, and count as no values. The force constants were fitted to the forces in 70 randomly displaced supercells, with Born charges found by perturbation theory with r²SCAN.", "By direction, the solution came to 0.31 W/(m K) along a, 0.30 along b and 0.35 along c, and its principal values are 0.30, 0.31 and 0.36. The lowest lies along b. The lowest isn't settled, since much of it is tunnelling between modes, which this method overestimates across weakly bound layers or chains. The middle principal value, 0.31, may be too high, since 51% of it is tunnelling between modes, which this method overestimates across weakly bound chains or molecules.", "The heat capacity is 1.44 MJ/(m³ K). In displacements as large as classical thermal motion's, the cubic forces are 18% of the harmonic ones. The strongest bonds set that figure, which says little of a loosely held atom. Over all the modes, most of which carry little heat, the phonons' widths are on average 7.7% of their frequencies, and would be 5.0% without four-phonon scattering. Four-phonon collisions make 22% of the scattering of those that carry the heat.", "Half of the heat is carried by phonons below 21 cm⁻¹, and nine tenths below 114, in a spectrum that reaches 821 and whose widest gap runs from 446 to 781. Half is carried by free paths of over 4.3 nm, in modes that hold 0.77% of the heat capacity. Half is carried by phonons that are faster than 1.4 km/s, and half by those that live longer than 3.1 ps. These medians follow whichever modes still carry the heat, so more scattering can raise them.", "By frequency, in steps of 50 cm⁻¹ from zero, the shares of the heat are 84, 6, 2, 2, 0, 0, 1 and 3%, with 2% above 400. By branch, counted from the lowest at each wavevector, the first 6 carry 22, 23, 18, 8, 5 and 3%, and the other 72 together 20%.", "These are the 8 modes with the largest shares of the heat on this mesh of 294 wavevectors, each with its number of equivalent wavevectors, its frequency, speed and lifetime, and their joint share: branch 3 at q = (1/7, 0, 0), ×2, 11 cm⁻¹, 2.5 km/s, 10 ps, 2.8%; branch 2 at q = (1/7, 0, 0), ×2, 8 cm⁻¹, 2.0 km/s, 15 ps, 2.5%; branch 3 at q = (0, 0, 1/3), ×2, 17 cm⁻¹, 2.2 km/s, 8.0 ps, 2.5%; branch 3 at q = (0, 1/7, 0), ×2, 11 cm⁻¹, 2.1 km/s, 12 ps, 2.4%; branch 2 at q = (0, 1/7, 0), ×2, 9 cm⁻¹, 1.7 km/s, 18 ps, 2.3%; branch 2 at q = (0, 0, 1/3), ×2, 13 cm⁻¹, 1.7 km/s, 12 ps, 2.3%; branch 3 at q = (1/7, 1/7, 0), ×4, 17 cm⁻¹, 2.2 km/s, 5.3 ps, 2.1%; branch 1 at q = (0, 1/7, 1/3), ×4, 10 cm⁻¹, 1.5 km/s, 9.3 ps, 2.0%. The modes nearest Γ also stand for the longer waves that the mesh misses, so their shares, and those of the lowest frequencies, depend on the mesh. The four-phonon rates are sampled at random, so the lifetime and share of a mode that is scattered mostly that way can be far off.", "It would be 18% higher without four-phonon scattering, 1% higher with one isotope of each element, and the same by relaxation times, which treat every collision as resisting the flow. Tunnelling between modes gives 52% of it, or 0.17 W/(m K), which is left out of the shares of the heat above. Our own correction for the longest sound waves, which phono3py's mesh samples poorly, gives 7% of the conductivity. In grains of 100 nm, whose walls scatter every phonon, it is 0.31 W/(m K), or 97% as much. That includes 0.17 W/(m K) of tunnelling, which was calculated again with the walls' scattering added to the modes' widths. Of the heat in those grains, tunnelling aside, half is carried below 22 cm⁻¹ and nine tenths below 137, and the lowest three branches carry 60%. Tunnelling isn't calculated again for the mean values without four-phonon scattering and with one isotope of each element, but is held at 0.17 W/(m K).", "By the fitted force constants, the lowest optical mode at Γ is 26 cm⁻¹, moving the atoms mostly along a, with 41% of its kinetic energy on Cl (16% on Cl4 and 14% on Cl1), 29% on Sn and 23% on Se; and the lowest mode of the waves that double the cell, at q = (0, 0, 1/2), is 16 cm⁻¹, moving the atoms mostly along a, with 46% of its kinetic energy on Cl (13% on Cl4 and 11% on Cl1), 25% on Se and 22% on Sn. Under 40 cm⁻¹ the fit can be off by tens of cm⁻¹, and can hide a weak instability. A mode can be low because its atoms are heavy, so these shares needn't show which atom is held most loosely.", "At 300 K its phonons are strongly damped. Heat then also shifts their frequencies, which is left out, and can change the value by a third or more.", "A separate calculation of its harmonic spectrum, by frozen waves, found no imaginary mode at its own wavevectors."]}, "run_times": {"this_property": ["Drawing of randomly displaced supercells: 3 s on 4 vCPUs (AMD EPYC).", "r²SCAN+rVV10 single point, 74 runs: from 6 s (78 atoms, 2 k-points) to 48 s (130 atoms, 2 k-points) on 16 vCPUs, summing to 17 min.", "r²SCAN DFPT permittivity and Born charges with their ground state (26 atoms, 16 k-points, further k-points of its own for the field's response): 25 s on 16 vCPUs (AMD EPYC).", "phono3py and FourPhonon, phonon Boltzmann transport with three-phonon scattering and randomly sampled four-phonon processes, after a fit of force constants to given forces (26 atoms, 294 three-phonon q-points): 11 min on 16 vCPUs (AMD EPYC).", "Together these used 7.7 vCPU-hours."]}}